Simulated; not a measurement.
{"film": "amorphous HfSiO₄", "gas": "N₂", "method": "Plane-wave PAW DFT in VASP 6.6.1, at Γ, in fixed periodic cells with one neutral molecule or atom of the gas. The learned potential PET-MAD-S 1.6, with D3, proposed the sites and paths, and chose the optimiser's steps. Any structure here was then relaxed on r²SCAN+rVV10's own forces, with a cutoff of 400 eV and VASP's standard PAW datasets for most non-metals. Those settings also gave the vibrations, and leave multiple bonds such as N₂'s about 1% too long. Energies are single points at those structures, with more accurate datasets and a cutoff of 600 eV, in r²SCAN+rVV10, rev-vdW-DF2, PBE0-D3(BJ) and r²SCAN. The last lacks long-range dispersion, and any of them may prefer another site or path than the first's. Spin is assumed to be absent. Energies have no zero-point or thermal term, unless they say so.", "cells": "The film is modelled by 6 periodic cells, with no surface, which were chosen from 8 for a low energy, a wide gap and few dangling bonds. First the learned potential PET-MAD-S 1.6 quenched them from the melt at a median of about 70 K/ps, with springs to keep hot anions from pairing. r²SCAN, in an earlier build of our DFT code, then aged each by keeping whichever of over 100 local disturbances lowered it, and r²SCAN+rVV10 relaxed it to zero stress. This case tried 5 of them, with their atoms relaxed again in VASP.", "check_against_measurements": "This case has no verdict of its own. r²SCAN+rVV10's medians, with zero-point energy, were compared with measurements by marks that were set beforehand. For He, Ne, H₂, O₂, Ar and N₂ in plain, melt-quenched amorphous SiO₂ they're 0.07 eV from silica glass's heats of solution on average, and five bind too strongly. That passes the mark of 0.1 eV, but is 64% of their mean size, so it shows little more than that they're small. SiO₂ of ordinary density that was built by bond switching does the same.", "known_errors": "These are in r²SCAN+rVV10, with percentages of the values' mean size. A case's cells scatter by 0.12 eV (33%) on average, as a standard deviation, so a median of five is itself rough. In cells of 22 films, nearly all of light elements, eight k-points, relaxing at the final settings, or single points in a second code (our DFT code) each moved the value by at most 0.006 eV (under 2%) on average, as did eight copies of the cell with one molecule, in the learned potential. A harder search from another seed found a site more than 0.05 eV lower in 1 of 30 cells, by 0.38 eV (57% of that one).", "film_alone": {"atoms_in_a_cell": {"Hf": 18, "O": 72, "Si": 18}, "density_g_per_cm3": 5.44, "median_gap_at_Γ_eV": {"r²SCAN+rVV10": 4.67, "rev-vdW-DF2": 4.16, "PBE0-D3(BJ)": 6.6, "r²SCAN": 4.69}}, "definitions": "A cell's energy of solution is that of moving one molecule or atom from the vacuum to the lowest site found in that cell, and is negative where it binds. The gas has to stay whole, with no new covalent bond, though it may bind to a metal's ion, and H₂O, NH₃, HF and H₂ to any cation. The potential relaxed it from dozens of starts in each cell, and r²SCAN+rVV10 from the lowest few of those. A real film also has rare sites that cells so small lack, which could hold the first of a gas more tightly. The gas's vibrations are harmonic, with the film held. One whose force constant is negative or under 0.05 eV/Å² is listed as soft, and is raised to that wherever it's used. The film's strain energy is that of its atoms as they stand, with the gas taken away, minus the relaxed film's. Two of the film's atoms count as bonded up to 0.33 Å beyond their covalent radii's sum, but not a metal to a metal, Si or Ge, nor two cations that only share an edge. A bond is listed as broken or made only if their distance also changes by more than 0.5 Å.", "cells_with_a_value": 5, "free_gas_in_r²SCAN+rVV10": {"bonds_Å": [1.111], "wavenumbers_per_cm": [2500]}, "median_energy_of_solution_eV": {"r²SCAN+rVV10": -0.34, "rev-vdW-DF2": -0.26, "PBE0-D3(BJ)": -0.31, "r²SCAN": -0.04}, "methods_with_dispersion_agree": {"on_the_sign": true, "spread_eV": 0.08, "as_a_percent_of_r²SCAN+rVV10's": 24}, "r²SCAN+rVV10's_median_with_the_gas's_zero-point_energy_eV": -0.31, "by_cell": {"cell 1": {"energy_above_the_free_gas_eV": {"r²SCAN+rVV10": -0.03, "rev-vdW-DF2": 0.08, "PBE0-D3(BJ)": 0.01, "r²SCAN": 0.27}, "r²SCAN+rVV10": {"zero-point_energy_above_the_free_gas's_eV": 0.05, "gas's_wavenumbers_per_cm": [70, 120, 140, 200, 220, 2500], "gas's_bonds_Å": [1.111], "nearest_contacts_Å": "N···O 2.65, N···O 2.72, N···O 2.73, N···O 2.83, N···O 2.99, N···O 3.01", "gas's_Bader_charge": -0.02, "from_its_centre_to_the_untouched_film's_nearest_atom_Å": 2.59, "film's_largest_move_Å": "O 0.14", "film's_strain_energy_eV": 0.05, "film's_bonds_changed": "none", "gas's_atoms_from_its_centre_Å": "N -0.02 -0.53 0.15; N 0.02 0.53 -0.15", "film's_atoms_within_4_Å_of_that_centre": "O -0.12 -0.53 -2.65; O -1.98 -0.98 1.88; O 0.19 2.08 2.08; O 1.90 -1.66 -1.60; O 2.66 0.26 1.56; O 0.69 -0.71 3.09; O 2.78 1.66 -0.67; O 2.04 -2.54 1.05; O -1.41 3.15 0.10; Si -1.16 2.88 1.68; Si 1.16 -1.44 -3.04; O -2.02 1.37 -2.60; Si 2.20 -2.82 -0.54; O -2.78 -2.32 -0.33; Si -1.39 0.11 -3.38; Si 2.21 -0.15 3.06; Si 3.41 1.48 0.82; Si -2.80 -2.30 1.31; Hf -0.86 -1.83 3.45"}}, "cell 2": {"energy_above_the_free_gas_eV": {"r²SCAN+rVV10": -0.04, "rev-vdW-DF2": 0.1, "PBE0-D3(BJ)": 0.01, "r²SCAN": 0.25}, "r²SCAN+rVV10": {"zero-point_energy_above_the_free_gas's_eV": 0.04, "gas's_wavenumbers_per_cm": [90, 120, 170, 170, 190, 2490], "gas's_bonds_Å": [1.113], "nearest_contacts_Å": "N···O 2.69, N···O 2.76, N···O 2.78, N···O 2.87, N···O 2.90, N···O 2.96", "gas's_Bader_charge": -0.03, "from_its_centre_to_the_untouched_film's_nearest_atom_Å": 2.74, "film's_largest_move_Å": "O 0.11", "film's_strain_energy_eV": 0.05, "film's_bonds_changed": "none", "gas's_atoms_from_its_centre_Å": "N -0.32 -0.44 -0.10; N 0.32 0.44 0.10", "film's_atoms_within_4_Å_of_that_centre": "O -1.59 0.66 -2.21; O -0.48 0.45 2.75; O 1.58 -2.41 -0.41; O 3.05 -0.25 -0.47; Hf -2.40 1.04 1.84; O -1.26 2.61 1.40; O -2.36 -1.05 1.97; O 2.30 2.14 -1.18; O 1.80 0.05 -2.84; Si 2.81 0.69 -1.78; O -3.36 0.80 0.16; Si 3.08 -1.82 -0.11; O -0.67 -3.51 0.77; Hf -3.34 -0.08 -1.56; O -3.05 -2.02 -0.82; Si 0.81 -3.71 0.14; Hf -2.63 -2.81 0.92"}}, "cell 3": {"energy_above_the_free_gas_eV": {"r²SCAN+rVV10": -0.34, "rev-vdW-DF2": -0.26, "PBE0-D3(BJ)": -0.31, "r²SCAN": -0.04}, "r²SCAN+rVV10": {"zero-point_energy_above_the_free_gas's_eV": 0.04, "gas's_wavenumbers_per_cm": [50, 90, 110, 160, 170, 2490], "gas's_bonds_Å": [1.112], "nearest_contacts_Å": "N···O 2.84, N···O 2.91, N···O 2.97, N···O 3.03, N···O 3.12, N···O 3.22", "gas's_Bader_charge": -0.03, "from_its_centre_to_the_untouched_film's_nearest_atom_Å": 2.97, "film's_largest_move_Å": "O 0.04", "film's_strain_energy_eV": 0.01, "film's_bonds_changed": "none", "gas's_atoms_from_its_centre_Å": "N 0.41 -0.34 0.17; N -0.41 0.34 -0.17", "film's_atoms_within_4_Å_of_that_centre": "O 2.58 1.46 0.53; O -0.40 -2.76 -1.23; O 0.11 0.58 -3.08; O -1.30 -0.87 2.73; O -1.91 1.86 1.98; O -2.82 -1.72 0.68; O -0.75 -3.07 1.41; Si -1.95 -2.11 1.96; O 1.62 -0.63 3.13; O 1.35 1.98 2.67; O 1.95 -1.24 -2.83; O 0.06 3.54 0.99; Si -1.51 3.19 1.19; O 3.63 -0.49 -0.90; O 0.22 3.09 -2.24; Si 3.57 1.18 -0.73; Si -0.39 -3.82 0.00; Si 0.70 -0.77 -3.74; Si -1.26 -2.73 -2.61"}}, "cell 4": {"energy_above_the_free_gas_eV": {"r²SCAN+rVV10": -0.38, "rev-vdW-DF2": -0.28, "PBE0-D3(BJ)": -0.34, "r²SCAN": -0.12}, "r²SCAN+rVV10": {"zero-point_energy_above_the_free_gas's_eV": 0.04, "gas's_wavenumbers_per_cm": [60, 70, 120, 190, 230, 2500], "gas's_bonds_Å": [1.111], "nearest_contacts_Å": "N···Hf 2.65, N···O 2.78, N···O 2.78, N···O 2.99, N···O 3.06, N···O 3.35", "gas's_Bader_charge": -0.01, "from_its_centre_to_the_untouched_film's_nearest_atom_Å": 2.97, "film's_largest_move_Å": "O 0.24", "film's_strain_energy_eV": 0.1, "film's_bonds_changed": "none", "gas's_atoms_from_its_centre_Å": "N -0.24 0.45 -0.21; N 0.24 -0.45 0.21", "film's_atoms_within_4_Å_of_that_centre": "O -1.68 -1.44 -2.14; O -0.33 -1.98 2.47; O 2.78 -1.11 1.12; Hf 1.35 -2.44 1.56; O 2.85 1.71 -0.52; O 0.77 -3.39 -0.06; O 0.87 0.08 3.59; Si -0.39 -0.93 3.69; O -3.78 -0.48 0.45; O -1.61 1.97 -2.87; Hf -2.68 0.16 -2.78; O 1.00 1.61 -3.38; O -3.43 1.48 -1.28; Hf 3.97 0.25 0.11"}}, "cell 5": {"energy_above_the_free_gas_eV": {"r²SCAN+rVV10": -0.48, "rev-vdW-DF2": -0.39, "PBE0-D3(BJ)": -0.37, "r²SCAN": -0.19}, "r²SCAN+rVV10": {"zero-point_energy_above_the_free_gas's_eV": 0.04, "gas's_wavenumbers_per_cm": [50, 90, 130, 140, 210, 2500], "gas's_bonds_Å": [1.111], "nearest_contacts_Å": "N···Hf 2.71, N···O 2.84, N···O 3.06, N···O 3.07, N···O 3.15, N···O 3.17", "gas's_Bader_charge": -0.01, "from_its_centre_to_the_untouched_film's_nearest_atom_Å": 3.1, "film's_largest_move_Å": "O 0.78", "film's_strain_energy_eV": 0.08, "film's_bonds_changed": {"made": {"Hf–O": 2}}, "gas's_atoms_from_its_centre_Å": "N -0.39 -0.08 -0.39; N 0.39 0.08 0.39", "film's_atoms_within_4_Å_of_that_centre": "O -0.48 0.94 -3.04; Hf -1.79 -0.44 -2.68; O -0.73 -3.17 0.23; O -2.49 -0.06 2.10; O 1.96 1.20 -2.34; O 2.00 2.69 0.42; O -3.06 -1.39 -1.09; O -0.89 -2.33 -2.52; O 3.15 0.95 2.04; Si 0.97 1.30 -3.60; Si 3.38 1.91 0.77; Si 0.70 -3.91 0.40"}}}, "run_times": ["r²SCAN+rVV10 relaxation and vibrations of the free gas, in VASP (2 atoms): 443 s on 16 vCPUs (Intel Xeon).", "single points in r²SCAN+rVV10, then rev-vdW-DF2, then r²SCAN, then PBE0-D3(BJ), in VASP, 16 runs (2 to 110 atoms): 156 to 2,872 s each on 16 vCPUs (AMD EPYC, Intel Xeon).", "r²SCAN+rVV10 relaxation of the film alone, in VASP, 11 runs (108 atoms): 361 to 5,380 s each on 16 vCPUs (AMD EPYC, Intel Xeon).", "the search for sites and paths with the learned potential PET-MAD-S 1.6, 5 runs (110 atoms): 2,213 to 7,519 s each on 16 vCPUs (AMD EPYC, Intel Xeon).", "r²SCAN+rVV10 relaxation of the gas at a site, in VASP, 11 runs (110 atoms): 356 to 1,273 s each on 16 vCPUs (AMD EPYC, Intel Xeon).", "r²SCAN+rVV10 search for the saddle at a top, in VASP, 16 runs (110 atoms): 590 to 3,722 s each on 16 vCPUs (AMD EPYC, Intel Xeon).", "r²SCAN+rVV10 relaxations from both sides of the highest top, in VASP, 5 runs (110 atoms): 1,596 to 3,162 s each on 16 vCPUs (AMD EPYC).", "single points in r²SCAN+rVV10, in VASP, 10 runs (108 atoms): 275 to 543 s each on 16 vCPUs (AMD EPYC, Intel Xeon).", "r²SCAN+rVV10 vibrations of the gas in the held film, in VASP, 10 runs (110 atoms): 808 to 1,581 s each on 16 vCPUs (AMD EPYC, Intel Xeon)."]}